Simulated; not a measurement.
{"formula": "Ho2O3", "space_group": "P-3m1", "property": "electric field gradients and quadrupole couplings", "method": {"name": "r²SCAN", "program": "our DFT code", "known_error": "In our tests on 74 crystals, 83 quadrupole couplings of various elements lay typically 10% from the measured ones, and within 25% four times in five, though small ones can be far off."}, "notes": ["The gradients are for atoms at rest. Vzz is the tensor's principal value of largest size. A coupling is the size of eQVzz/h, for the isotope's tabulated quadrupole moment Q (Stone, IAEA, INDC(NDS)-0833, 2021). A site's number counts its element's sites in the structure's order.", "Any hyperfine field from the 4f moments of Ho is left out.", "The remaining notes are on the crystal's structure and ground state.", "Ho is calculated as trivalent, with its 4f electrons held in the core, so their moment and levels are left out. Its PAW file is pslibrary's, regenerated with an added f projector that was set by agreement with VASP.", "The gap in r²SCAN is usually too narrow, but the 4f levels that are left out, above all Pr's and Tb's, can really lie inside a wide gap, and make the real one narrower still."], "caution": "The crystal's structure or ground state is in some doubt; see the notes after the results.", "values": {"sites": {"Ho": {"Vzz_1e21_V_per_m2": null}, "O1": {"Vzz_1e21_V_per_m2": -1.99, "asymmetry": 0.0, "Vzz_axis": "along c", "isotope": "17O", "quadrupole_coupling_size_MHz": 1.23, "highest_NQR_line_MHz": 0.37}, "O2": {"Vzz_1e21_V_per_m2": 0.35, "asymmetry": 0.0, "Vzz_axis": "along c (towards a neighbouring Ho)", "isotope": "17O", "quadrupole_coupling_size_MHz": 0.219, "highest_NQR_line_MHz": 0.066}}}, "structure": {"cell": {"a": 3.63, "c": 5.781}, "sites": [["Ho", "2d", "1/3", "2/3", 0.2493], ["O", "1a", 0, 0, 0], ["O", "2d", "1/3", "2/3", 0.646]], "relaxed_in": "r²SCAN", "starting_structure": "a calculated one from the Open Quantum Materials Database"}, "ground_state": {"method": "r²SCAN", "program": "our DFT code", "energy_above_hull_meV_per_atom": 52, "magnetic_order_without_4f_moments": "none"}, "notes_on_the_results": {"notes": ["In 10²¹ V/m², Vzz comes out as +16.9 (asymmetry 0.00) at Ho. That isn't given as a value, since the 4f electrons are frozen as a round shell, which leaves out their own gradient.", "By Löwdin's projections, O1's p orbital along the axis of Vzz holds 1.70 electrons, and the two across it 1.67 each on average; O2's p orbital along the axis of Vzz holds 1.65 electrons, and the two across it 1.66 each on average. These counts move charge from anions to cations, so they compare only between sites with like neighbours, and to about 0.03 electron. In our tests an imbalance of under 0.2 electron followed the gradient poorly.", "The remaining notes are on the crystal's structure and ground state.", "The crystal lies 52 meV per atom above another structure of this formula, a measured one (COD 2101512) in space group Ia-3."]}, "run_times": {"this_property": ["Our DFT code, r²SCAN single point with electric field gradients (5 atoms, 700 k-points): 5 s on 4 vCPUs (AMD EPYC).", "Our DFT code, r²SCAN single point (5 atoms, 700 k-points): 6 s on 4 vCPUs (AMD EPYC).", "Together these used 44 vCPU-seconds."]}}